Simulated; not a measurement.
{"formula": "Ag2MgSiSe3S", "space_group": "Cm", "property": "band gap", "method": {"name": "HSE06, without phonons or spin–orbit coupling, but for the values that name the coupling", "program": "dft", "known_error": "In our tests on 80 compounds of Cu or Ag, HSE06 missed the measured gap by 0.35 eV on average, and was usually too narrow."}, "notes": ["Coordinates of k are in the reciprocal axes of the conventional cell."], "values": {"band_gap_eV": 1.91, "gap_type": "indirect", "valence_top_at": "zone-boundary point k = (1, 0, −0.5)", "conduction_bottom_at": "Γ", "least_direct_gap_eV": 1.98, "least_direct_gap_at": "Γ", "band_gap_with_spin_orbit_eV": 1.9}, "structure": {"cell": {"a": 7.998, "b": 8.095, "c": 7.183, "beta": 123.52}, "sites": [["Ag", "4b", 0, 0.2327, 0], ["Mg", "2a", 0.4898, 0, 0.482], ["Si", "2a", 1.0006, 0, 0.4858], ["Se", "2a", 0.6573, 0, 0.2548], ["Se", "4b", 0.1082, 0.2273, 0.7121], ["S", "2a", 0.1167, 0, 0.2787]], "relaxed_in": "r²SCAN", "starting_structure": "a calculated one from the Open Quantum Materials Database"}, "ground_state": {"method": "r²SCAN", "program": "dft", "energy_above_hull_meV_per_atom": 53, "band_gap_eV": 1.36, "magnetic_order": "none"}, "notes_on_the_results": {"notes": ["The gap with spin–orbit coupling is HSE06's, less the 0.01 eV that the coupling takes from the gap in r²SCAN on this structure."]}, "run_times": {"this_property": ["HSE06 single point with band energies (8 atoms, 75 k-points, bands at 1 k-point): 30 s on 16 vCPUs (AMD EPYC).", "r²SCAN+SOC single point with band energies (8 atoms, 60 k-points, with a search for the band edges over many further k-points): 21 s on 16 vCPUs (AMD EPYC).", "Together these used 14 vCPU-minutes.", "Of these, the runs added for a study of the band edges with spin–orbit coupling (methods run: r²SCAN+SOC) used 5.6 vCPU-minutes.", "A calculation may also rest on runs that weren't added for it."]}}